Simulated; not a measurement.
{"formula": "Bi2InSe4", "space_group": "R-3m", "property": "electron–phonon coupling and superconductivity", "method": {"name": "Harmonic phonons and their coupling to the electrons by linear response in PBEsol, with spin–orbit coupling, and then the isotropic Eliashberg equations, with an assumed μ* of 0.13, the conventional value (arXiv:cond-mat/9604124), which we take at the phonons' root mean square energy", "program": "dft", "known_error": "In our tests on 11 heavy superconductors it gave 0.4 to 3.4 times the measured transition temperatures, and typically 0.8 times."}, "notes": ["The mesh of phonons stands for a supercell 21 Å wide. The electrons' smearing of 0.4 eV, with which the phonons were calculated, can hide a weak charge-density wave. For the sums over the Fermi surface, the phonons and their coupling were interpolated onto a much denser mesh.", "Our own script gets the gap at 0 K, which is Δ and not 2Δ, from the isotropic transition by Mitrović's fit, the coherence length from that gap, and the penetration depth from λ and the plasma energy, as means over directions for a crystal without defects.", "It's in PBEsol since we don't run r²SCAN's linear response with spin–orbit coupling."], "caution": "Some of these results are doubtful; see the notes after them.", "structure": {"cell": {"a": 4.154, "c": 38.913}, "sites": [["Bi", "6c", 0, 0, 0.4261], ["In", "3a", 0, 0, 0], ["Se", "6c", 0, 0, 0.1322], ["Se", "6c", 0, 0, 0.2917]], "relaxed_in": "r²SCAN+rVV10", "starting_structure": "a calculated one from the Alexandria database"}, "values": {"electron_phonon_coupling_lambda": 2.56, "lambda_by_the_element_that_moves": {"Bi": 0.93, "In": 0.34, "Se": 1.29}, "three_lowest_branches_share_of_lambda_percent": 23, "most_strongly_coupled_share_of_the_zone_that_gives_half_of_lambda_percent": 39, "superconducting_temperature_K": 17, "superconducting_temperature_at_other_mu_star_K": {"0.10": 18, "0.16": 15}, "superconducting_temperature_anisotropic_K": 17, "superconducting_temperature_by_mcmillans_formula_K": 13, "superconducting_temperature_by_allen_and_dynes_formula_K": 16, "superconducting_gap_meV": 3.6, "gap_spread_percent": 20, "london_penetration_depth_nm": 110, "coherence_length_nm": 6.2, "sommerfeld_coefficient_with_phonon_enhancement_mJ_per_K2_per_mol_of_formula_units": 47, "states_of_both_spins_at_fermi_level_per_eV_per_atom": 0.8, "plasma_energy_eV": 3.4, "root_mean_square_fermi_speed_1e6_m_per_s": 0.38, "coupling_weighted_logarithmic_mean_phonon_energy_meV": 7.3, "coupling_weighted_root_mean_square_phonon_energy_meV": 8.8, "lambda_times_mean_square_phonon_energy_meV2": 200, "phonon_energy_below_which_half_of_lambda_lies_meV": 7.4, "highest_phonon_energy_meV": 20}, "ground_state": {"method": "r²SCAN+rVV10", "program": "dft", "energy_above_hull_meV_per_atom": 65, "magnetic_order": "none"}, "notes_on_the_results": {"notes": ["A separate calculation in r²SCAN, without spin–orbit coupling, found an imaginary harmonic phonon, of 7.0i meV. So the crystal may distort, or its softest phonons may depend much on the method or the meshes, and these values may be well off.", "The values aren't for the structure given, but for the one to which it relaxes again in PBEsol without dispersion forces or spin–orbit coupling, where its volume is 2.8% smaller, its cell's proportions change by 2% and its atoms move by up to 0.11 Å.", "The anisotropic transition temperature is from equations that let the gap vary over the Fermi surface, and follow the density of states away from the Fermi level. At a quarter of that temperature, the middle 90% of the states at the Fermi level have gaps of 3.27 to 4.04 meV, a spread of 20% of their mean.", "With an eighth of the points on the mesh for the Fermi surface, λ comes out within 1%, and the transition within 0.1 K. The full mesh's density of states is within 3% of the converged one. There were 2 runs, in which the phonons' mesh, the k-points and the Fermi surface's mesh stood for supercells of the following widths. At 16, 32 and 95 Å, the softest phonons depended much on their interpolation, and λ was 2.57. The run at 21, 42 and 126 Å gave this result. At q = (0, 0, 1.5) and q = (0.5, 0, 0.5) in the reciprocal axes of the cell that is given, where a distortion would double the primitive cell, the phonons are merely interpolated, so an instability there could be missed.", "Its λ is over 1.3, and one so large is often overstated. In our test, three compounds with one got about two to three times the λ that measurements give. The Fermi level lies on a narrow peak, where the density of states is 64% above its mean over about 0.2 eV either way. The smeared phonons don't feel that peak, and scattering would wash it out, so λ may be too high."]}, "run_times": {"this_property": ["PBEsol single point (7 atoms, 64 k-points): 5 s on 4 vCPUs (Intel Xeon).", "PBEsol relaxation (7 atoms, 256 k-points, 6 steps): 20 s on 4 vCPUs (Intel Xeon).", "PBEsol relaxation (7 atoms, 675 k-points, 6 steps): 9 s on 16 vCPUs (AMD EPYC).", "PBEsol+SOC DFPT electron–phonon coupling with its ground state, Boltzmann resistivity and Eliashberg equations, 2 runs (7 atoms): 46 min (128 k-points, 16-point q-mesh, 3,456-point fine k- and q-mesh) and 2.5 h (392 k-points, 49-point q-mesh, 10,584-point fine k- and q-mesh) on 60 vCPUs (Intel Xeon).", "Together these used 194 vCPU-hours."]}}